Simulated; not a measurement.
{"formula": "AgAu7Al2", "space_group": "I4/mmm", "property": "Bader charges", "method": {"name": "r²SCAN, with Bader's analysis of the density", "program": "our DFT code", "known_error": "In our tests on over 100 crystals, our DFT code's and VASP's mean charges of an element differed by 0.01 e in the median, and by about 0.3 e at most, in perchlorates, where our DFT code's match a calculation with all the electrons."}, "notes": ["Sites are numbered by element in the order of the structure's list, and are given only where an element's atoms differ by 0.05 e or more.", "A Bader charge is not an oxidation state: in a salt it's usually smaller, and in an alloy it also counts how the atoms share the space.", "Our own script averages the atoms' charges, and gives any maximum of the density on a bond between two like atoms of a non-metal or metalloid to those atoms.", "Electrons between the atoms, as in an electride, count as an atom's unless the density has a maximum there.", "The values leave out spin–orbit coupling."], "structure": {"cell": {"a": 4.254, "c": 19.924}, "sites": [["Ag", "2a", 0, 0, 0], ["Au", "2b", 0, 0, 0.5], ["Au", "4d", 0, 0.5, 0.25], ["Au", "8g", 0, 0.5, 0.1004], ["Al", "4e", 0, 0, 0.3262]], "relaxed_in": "r²SCAN", "starting_structure": "a calculated one from the Alexandria database"}, "values": {"mean_charges_e": {"Ag": 0.3, "Au": -0.64, "Al": 2.09}, "charges_of_unlike_sites_e": {"Au1": -0.15, "Au2": -0.99, "Au3": -0.59}, "mean_basin_volumes_Å3": {"Ag": 15.7, "Au": 22.0, "Al": 5.5}}, "ground_state": {"method": "r²SCAN", "program": "our DFT code", "energy_above_hull_meV_per_atom": 8, "magnetic_order": "none"}, "run_times": {"this_property": ["Our DFT code, r²SCAN single point with Bader charges (10 atoms, 512 k-points): 15 s on 4 vCPUs (AMD EPYC)."]}}